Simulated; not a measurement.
{"formula": "Cs2KInSb2", "space_group": "Ibam", "property": "relaxed structure and formation energy", "method": {"name": "r²SCAN+rVV10", "program": "dft"}, "notes": ["A learned potential took the relaxation's first steps, and DFT finished it. No distortion of lower symmetry was looked for, except any that an order of spins or orbitals brings, so the crystal may be unstable against one.", "The values with spin–orbit coupling rest on a further run, with no atom moved. All the others leave it out.", "The hull is built from a list of measured and predicted phases of these elements, in the same method. Most of those were relaxed by a learned potential and then loosely by DFT, which in a few left the potential's cell as it was.", "The formation energy is relative to bcc Cs, bcc K, fcc In and rhombohedral Sb.", "Our list of phases has no other structure of this formula, so none was compared.", "The gap in r²SCAN+rVV10 is typically 20 to 30% too narrow, by our tests.", "With spin–orbit coupling a gap in r²SCAN+rVV10 is usually too narrow, so it needn't be nearer the real one than the gap without."], "structure": {"cell": {"a": 7.949, "b": 16.769, "c": 7.561}, "sites": [["Cs", "8j", 0.2542, 0.3292, 0], ["K", "4a", 0, 0, 0.25], ["In", "4b", 0.5, 0, 0.25], ["Sb", "8j", 0.1963, 0.5955, 0]], "relaxed_in": "r²SCAN+rVV10", "before_relaxation": {"source": "a calculated one from the Open Quantum Materials Database", "space_group": "Ibam", "cell": {"a": 8.26, "b": 16.999, "c": 7.703}, "sites": [["Cs", "8j", 0.232, 0.3282, 0], ["K", "4a", 0, 0, 0.25], ["In", "4b", 0.5, 0, 0.25], ["Sb", "8j", 0.1963, 0.593, 0]]}}, "values": {"formation_energy_eV_per_atom": -0.635, "energy_above_hull_meV_per_atom": 0, "cohesive_energy_eV_per_atom": 2.42, "band_gap_eV": 1.24, "gap_is_direct": false, "least_direct_gap_eV": 1.33, "density_g_per_cm3": 4.37, "volume_Å3_per_atom": 41.99, "magnetic_order": "none", "formation_energy_with_spin_orbit_eV_per_atom": -0.637, "band_gap_with_spin_orbit_eV": 1.13, "least_direct_gap_with_spin_orbit_eV": 1.2, "dimensions_of_bonding": 3, "is_polar": false, "nearest_neighbours_Å": {"In–Sb": 2.93, "K–Sb": 3.46, "Cs–Sb": 3.8}, "neighbours": {"Cs": "6 Sb at 3.80 to 4.55 Å, 2 K at 3.95 Å, 2 In at 3.98 Å and 4 Cs (2 at 4.62 and 2 at 4.78 Å)", "K": "4 Sb at 3.46 Å, 2 K at 3.78 Å, 4 Cs at 3.95 Å and 2 In at 3.97 Å", "In": "4 Sb at 2.93 Å, 2 In at 3.78 Å, 2 K at 3.97 Å and 4 Cs at 3.98 Å", "Sb": "2 In at 2.93 Å (80° apart), 2 K at 3.46 Å, 6 Cs at 3.80 to 4.55 Å and 1 Sb at 4.47 Å"}, "lowest_mixture_of_other_formulas": [{"formula": "Cs3InSb2", "space_group": "Ibam", "share_of_atoms": 0.667, "formation_energy_eV_per_atom": -0.61, "structure_is_from": "OQMD"}, {"formula": "K3InSb2", "space_group": "Ibam", "share_of_atoms": 0.333, "formation_energy_eV_per_atom": -0.564, "structure_is_by_analogy": true}], "energy_above_that_mixture_meV_per_atom": -40}, "notes_on_the_results": {"notes": ["The relaxed crystal is itself among the listed phases, one from OQMD.", "No moments survive from a start with parallel spins.", "The band gap is indirect, from a point near k = (0, 0.67, 0) to Γ. At their nearest, the two edges' k-points lie 0.25 Å⁻¹ apart. The least direct gap lies at Γ. Here k is in the reciprocal axes of the conventional cell."], "on_the_method": {"known_error": "On compounds with a large volume per atom in our tests, it missed measured formation enthalpies by 0.06 eV per atom and volumes by 1.7% on average. Its competing phases and elements may have used any of our builds. Put on one zero, their energies agreed within 0.13 meV per atom in nine of ten, but about one magnetic run in fifty ended in another state."}}, "run_times": {"relaxation_and_ground_state": ["The learned potential PET-MAD, first guess at the structure, which DFT may not use (12 atoms): 19 s on 4 vCPUs (AMD EPYC).", "r²SCAN+rVV10 single point, 2 runs (12 atoms, 16 k-points): 6 s and 35 s (spin-polarised) on 4 vCPUs.", "r²SCAN+rVV10 relaxation (12 atoms, 16 k-points, 6 steps): 14 s on 4 vCPUs (AMD EPYC).", "r²SCAN+rVV10 relaxation (12 atoms, 75 k-points, 2 steps): 6 s on 16 vCPUs (AMD EPYC).", "r²SCAN+rVV10 single point with band energies, 2 runs (12 atoms, 3×3×3 k-mesh): 9 s (bands at 38 k-points) and 10 s (bands at 46 k-points) on 16 vCPUs.", "r²SCAN+rVV10+SOC single point with band energies, 2 runs (12 atoms, 16 k-points): 12 s (bands at 11 k-points) and 20 s (with a search for the band edges over many further k-points) on 16 vCPUs (AMD EPYC).", "Together these used 20 vCPU-minutes."]}}